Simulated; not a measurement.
{"formula": "Ba3Fe2ZrO9", "space_group": "P-3m1", "property": "magnetic ground state among collinear orders", "method": {"name": "r²SCAN+U (U = 2.5 eV on Fe)", "program": "dft", "known_error": "On oxides and halides with a U in our tests, it told rightly whether a magnet has a net moment or is an antiferromagnet in 158 of 184, missed measured ordered moments by 0.3 μB on average, and gave an order to 10 of 11 that really have none. Its competing phases and elements may have used any of our builds. Put on one zero, their energies agreed within 0.13 meV per atom in nine of ten, but about one magnetic run in fifty ended in another state."}, "notes": ["The moments are spins alone, and a site's is that within a sphere whose radius is about 0.4 of its atom's shortest bond.", "A label such as O1 counts that element's sites, in the structure's order.", "The polarisation is averaged over about 0.1 eV."], "caution": "Some of these results are doubtful; see the notes after them.", "structure": {"cell": {"a": 5.709, "c": 6.993}, "sites": [["Ba", "1a", 0, 0, 0], ["Ba", "2d", "1/3", "2/3", 0.3249], ["Fe", "2d", "1/3", "2/3", 0.8351], ["Zr", "1b", 0, 0, 0.5], ["O", "3e", 0.5, 0, 0], ["O", "6i", 0.1718, 0.8282, 0.6742]], "relaxed_in": "r²SCAN+U (U = 2.5 eV on Fe)", "starting_structure": "a calculated one from the Alexandria database"}, "values": {"magnetic_order": "ferromagnetic", "kind_of_order_is_decided_in_this_method": true, "net_moment_μB_per_formula_unit": 8.0, "magnetisation_T": 0.47, "site_moments_μB": {"Fe": 3.57, "O1": -0.05, "O2": 0.05}, "spin_polarisation_at_fermi_level_percent": 88, "whole_band_gap_of_the_insulating_spin_eV": 1.74, "list_of_orders": [{"order": "parallel spins", "energy_meV_per_magnetic_atom": 0}, {"order": "spins opposed in none of the Fe–Fe pairs at 4.02 Å and all at 5.73 Å", "energy_meV_per_magnetic_atom": 19.5}, {"order": "spins opposed in 1/6 of the Fe–Fe pairs at 4.02 Å and 1/3 at 5.73 Å", "energy_meV_per_magnetic_atom": 58}, {"order": "spins opposed in 1/3 of the Fe–Fe pairs at 4.02 Å and 2/3 at 5.73 Å", "energy_meV_per_magnetic_atom": 71}, {"order": "spins opposed in all of the Fe–Fe pairs at 4.02 Å and none at 5.73 Å", "energy_meV_per_magnetic_atom": 305}]}, "ground_state": {"method": "r²SCAN+U", "program": "dft", "energy_above_hull_meV_per_atom": 41}, "notes_on_the_results": {"notes": ["By their coarse meshes of k-points, the list's energies can be several meV off.", "The pairs that O bridges at over 140° are Fe–O–Fe at 4.02 Å (180°).", "This is the lowest state found from ten collinear starts. The list's distances and energies, per Fe, are from rougher runs with fewer k-points, on the structure relaxed from parallel spins. With the two compared states relaxed and with the full k-points, the best other state lies 21 meV per Fe higher. The list leaves out further states, from +101 up.", "The Fe ions lie on a symmetry axis and, by a rough count from the net moment, may have their d level partly filled, and no run started from a Jahn–Teller distortion that alternates from ion to ion. So r²SCAN+U could have missed a gap that needs such a distortion, or an order of the orbitals or charges.", "The electrons with a U may settle in several states, and this is the lowest that a search found in this cell.", "It is a half-metal, with its gap in the minority spin. The polarisation's average reaches an edge of that gap, so the polarisation isn't a half-metal's 100% in the other spin, and the crystal may only be near one.", "The crystal comes out as a metal with its U, which suits insulators: a U favours moments, and an order of charges or orbitals that would open a gap can be missed."]}}